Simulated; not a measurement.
{"formula": "YIr4Si2", "space_group": "P4_2/mnm", "property": "Bader charges", "method": {"name": "r²SCAN, with Bader's analysis of the density", "program": "our DFT code", "known_error": "In our tests on over 100 crystals, our DFT code's and VASP's mean charges of an element differed by 0.01 e in the median, and by about 0.3 e at most, in perchlorates, where our DFT code's match a calculation with all the electrons."}, "notes": ["A Bader charge is not an oxidation state: in a salt it's usually smaller, and in an alloy it also counts how the atoms share the space.", "Our own script averages the atoms' charges, and gives any maximum of the density on a bond between two like atoms of a non-metal or metalloid to those atoms.", "Electrons between the atoms, as in an electride, count as an atom's unless the density has a maximum there.", "The values leave out spin–orbit coupling."], "structure": {"cell": {"a": 7.577, "c": 3.813}, "sites": [["Y", "2a", 0, 0, 0], ["Ir", "8i", 0.1676, 0.5729, 0], ["Si", "4f", 0.2713, 0.2713, 0]], "relaxed_in": "r²SCAN", "starting_structure": "a calculated one from the Open Quantum Materials Database"}, "values": {"mean_charges_e": {"Y": 1.83, "Ir": -0.95, "Si": 0.99}, "mean_basin_volumes_Å3": {"Y": 14.0, "Ir": 18.8, "Si": 10.2}}, "ground_state": {"method": "r²SCAN", "program": "our DFT code", "energy_above_hull_meV_per_atom": 93, "magnetic_order": "none"}, "run_times": {"this_property": ["Our DFT code, r²SCAN single point with Bader charges (14 atoms, 400 k-points): 64 s on 4 vCPUs (Intel Xeon)."]}}